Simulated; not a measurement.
{"formula": "EuAuSb", "space_group": "P6_3/mmc", "property": "a calculation that gave no result", "of": "relaxed structure and ground state", "method": {"name": "r²SCAN", "program": "VASP 6.6.1", "in_general": "The crystal is relaxed with density functional theory in VASP, a plane-wave PAW code, using r²SCAN, a meta-GGA functional, with spin. DFT starts from a learned potential's guess (PET-MAD or PET-OMat) where that lies near the starting structure, and from the starting structure too where the guess goes far. A few collinear magnetic orders are tried wherever a moment survives, and the relaxation keeps the starting symmetry unless such an order lowers it. All this is at 0 K, for perfectly ordered crystals, without zero-point energy, spin–orbit coupling, a Hubbard U or long-range dispersion forces. VASP gives the energies, forces and stresses, and our own optimiser moves the atoms and the cell, with the stress corrected for the finite cutoff."}, "notes": ["Its times may leave out other runs that it had begun."], "structure": {"relaxed_in": null, "starting_structure": "a measured one from the Crystallography Open Database", "before_relaxation": {"space_group": "P6_3/mmc", "cell": {"a": 4.669, "c": 8.486}, "sites": [["Eu", "2a", 0, 0, 0], ["Au", "2c", "1/3", "2/3", 0.25], ["Sb", "2d", "1/3", "2/3", 0.75]]}}, "notes_on_the_results": {"notes": ["The electrons did not reach self-consistency."]}, "run_times": {"this_calculation": ["VASP, r²SCAN single point, 5 runs (spin-polarised, light settings): from 4.9 min (6 atoms, 48 k-points) to 2.6 h (12 atoms, 98 k-points) on 4 vCPUs, summing to 3.4 h.", "VASP, r²SCAN single point, 7 runs (spin-polarised): from 11 min (6 atoms, 405 k-points) to 4.2 h (12 atoms, 300 k-points) on 16 vCPUs, summing to 10 h.", "The learned potential PET-OMat, finite-difference Hessian to precondition DFT's relaxation (6 atoms): 11 s on 4 vCPUs (AMD EPYC).", "VASP, r²SCAN relaxation (6 atoms, 196 k-points, spin-polarised, 3 steps): 24 min on 16 vCPUs (AMD EPYC).", "VASP, r²SCAN single point with band energies, with its SCF unconverged, 2 runs (6 atoms, 600 k-points, spin-polarised): 31 to 80 min each on 16 vCPUs (Intel Xeon).", "VASP, check of an input that wasn't run, unfinished: 1 s on 16 vCPUs (Intel Xeon).", "Together these used 209 vCPU-hours."]}}